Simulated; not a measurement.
{"material": "LiCu2Ge", "space_group": "Fm-3m (225)", "method": "Plane-wave PAW DFT in our DFT code, on a perfect, fully ordered crystal, which may really be disordered, or stable only at another pressure or temperature. The main method, r²SCAN, relaxed it at 0 K within its space group, and searched its primitive cell for a lower electronic or magnetic state. Its Fermi surface is in r²SCAN, PBEsol, LAK (the meta-GGA of Lebeda, Aschebrock and Kümmel), HSE06 and r²SCAN with spin–orbit coupling, all from that structure and any moments, with no further search. Spin–orbit coupling is left out unless it's named. The interpolated bands were cut into sheets at a row of energies, for a thermal mean at 295 K, and Chambers's formula was summed over the electrons' semiclassical orbits on them, without magnetic breakdown. Except in any section on phonons, the scattering isn't calculated. Every state is assumed to have either the same mean free path λ or the same relaxation time, whose size then cancels from the weak-field Hall coefficient.", "definitions": "The Hall tensor R is that of E = (R B) × J, and is negative for electrons. Its mean is a third of its trace. The Hall density is 1/|eR|, from that mean, and counts the carriers only for a single round pocket. ρλ is the resistivity times an equal path, and its mean is that of the mean conductivity. The Hall mobility is the size of the mean R over the mean resistivity, so in an anisotropic metal it mixes directions. It's left out where the anisotropy is extreme, or puts it above the mobility for every choice of axes. The ballistic conductance is per area of the named plane. x lies along a, y in the plane of a and b, and z at right angles to both.", "tests": "Our tests, as shares of a Hall tensor's largest component (or of 0.5e-10 m³/C, if that is more), for assumed scattering: in the main method, finer meshes and sheets moved about 4,000 metals' tensors at 0 K by a median 0.3%, about one in 100 by over 10%, and the worst by 56%. Our own sum over the triangles stands in for the orbits where the usual sheets failed, where ρλ differs over tenfold between directions, or where the tensors at 0 and 295 K lie very far apart. In PBEsol, VASP with BoltzTraP2 repeated 131 cells of up to 8 atoms within a median 2.5% for equal paths and 5% for equal times, though a tenth were over about 20% off, and the worst 73%. The finer settings moved the mean transverse magnetoresistance at 100 T nm by a median 0.3% of itself and up to 20%, where it's over 0.001%. HSE06's k-mesh is twice as coarse as the others', and neither it nor the phonons' meshes were tested.", "lab_check": "Our Hall coefficients missed their lab check, which was fixed beforehand for equal paths. In 15 nonmagnetic compounds at room temperature, two of them silicides and none an aluminide, the main method's differed from the measured ones by a median 59%, with one sign wrong, and 5 of 14 elements' signs were wrong too. For equal times the compounds' differed by 57%, with no sign wrong. With the phonons' own scattering they differed by 39%, with no sign wrong, in the 14 that gave a value. Most of the measurements are of films or were read off figures, and three doubtful ones were left out. Other studies of three of our worst misses, which we looked for only afterwards, differ from those used by up to tenfold and lie nearer to ours, so these figures may overstate our errors up to twofold.", "series": ["Crystals in Fm-3m with 1 Ge, 1 Li and 2 X in the primitive cell: Hall coefficients"], "with_the_phonons'_scattering": {"method": "The linearised Boltzmann equation was solved at 295 K, at each functional's own 0 K lattice and without spin–orbit coupling, with harmonic phonons and their couplings from density-functional perturbation theory. It leaves out thermal expansion, anharmonicity, defects and all other scattering. The mean free path is ρλ over the resistivity, averaged over three axes.", "by_method": {"r²SCAN": {"Hall_coefficient_1e-10_m3_C": 1.33, "resistivity_uohm_cm": 7.07, "mean_free_path_nm": 13.2, "Hall_mobility_cm2_V_s": 19.0, "cell_lengths_A": [5.833, 5.833, 5.833]}, "PBEsol": {"Hall_coefficient_1e-10_m3_C": 1.26, "resistivity_uohm_cm": 6.64, "mean_free_path_nm": 13.9, "Hall_mobility_cm2_V_s": 19.0, "cell_lengths_A": [5.806, 5.806, 5.806]}, "RPBE": {"Hall_coefficient_1e-10_m3_C": 1.32, "resistivity_uohm_cm": 8.42, "mean_free_path_nm": 11.7, "Hall_mobility_cm2_V_s": 16.0, "cell_lengths_A": [5.98, 5.98, 5.98]}}, "the_resistivity's_lab_check": "This method missed its lab check. At room temperature the main method differed from the measured phonon-limited resistivities of 10 compounds by a factor of 1.6 on average (7 too low). Studies of one compound can differ by 70%. It differed from 16 less certain values, most of which include defects' resistance, by a factor of 1.9 on average (15 too low)."}, "Hall_coefficient_at_295_K_for_assumed_scattering_1e-10_m3_C": {"r²SCAN": {"equal_mean_free_paths": 1.59, "equal_relaxation_times": 1.31}, "PBEsol": {"equal_mean_free_paths": 1.56, "equal_relaxation_times": 1.32}, "LAK": {"equal_mean_free_paths": 1.64, "equal_relaxation_times": 1.33}, "HSE06": {"equal_mean_free_paths": 1.63, "equal_relaxation_times": 1.36}, "r²SCAN with spin–orbit coupling": {"equal_mean_free_paths": 1.59, "equal_relaxation_times": 1.31}}, "its_mean_for_equal_paths": {"sign": "All 5 methods with a value have it positive, though they share that assumption.", "range_across_methods_1e-10_m3_C": 0.08, "as_percent_of_their_mean_size": 5.0}, "from_that_mean": {"r²SCAN": {"sign": "as of holes", "Hall_density_1e22_per_cm3": 3.92, "Hall_density_per_atom": 0.486, "Hall_mobility_for_each_nm_of_path_cm2_V_s": 1.7}, "PBEsol": {"sign": "as of holes", "Hall_density_1e22_per_cm3": 4.01, "Hall_density_per_atom": 0.497, "Hall_mobility_for_each_nm_of_path_cm2_V_s": 1.67}, "LAK": {"sign": "as of holes", "Hall_density_1e22_per_cm3": 3.8, "Hall_density_per_atom": 0.471, "Hall_mobility_for_each_nm_of_path_cm2_V_s": 1.75}, "HSE06": {"sign": "as of holes", "Hall_density_1e22_per_cm3": 3.83, "Hall_density_per_atom": 0.475, "Hall_mobility_for_each_nm_of_path_cm2_V_s": 1.73}, "r²SCAN with spin–orbit coupling": {"sign": "as of holes", "Hall_density_1e22_per_cm3": 3.92, "Hall_density_per_atom": 0.486, "Hall_mobility_for_each_nm_of_path_cm2_V_s": 1.7}}, "by_band_in_r²SCAN_for_equal_paths": {"about": "The bands near the Fermi level, upwards in energy, but for those with next to no part. Two that a screw axis sticks together on a face of the zone count as one.", "bands": [{"percent_of_the_conductivity": 8.5, "part_of_the_mean_Hall_coefficient_1e-10_m3_C": 0.384}, {"percent_of_the_conductivity": 39.2, "part_of_the_mean_Hall_coefficient_1e-10_m3_C": 0.993}, {"percent_of_the_conductivity": 52.3, "part_of_the_mean_Hall_coefficient_1e-10_m3_C": 0.214}]}, "magnetoresistance": {"about": "The rise of the resistivity in a field, in % and to no finer than 0.001, for equal paths. It depends only on the field times the path. A mean is over fields and currents along x, y and z. These values have no lab check.", "transverse_mean": {"r²SCAN": {"100 T nm": 0.7, "1000 T nm": 20.0}, "PBEsol": {"100 T nm": 0.73, "1000 T nm": 21.0}, "LAK": {"100 T nm": 0.66, "1000 T nm": 20.0}, "HSE06": {"100 T nm": 0.63, "1000 T nm": 20.0}, "r²SCAN with spin–orbit coupling": {"100 T nm": 0.69, "1000 T nm": 20.0}}, "longitudinal_mean": {"r²SCAN": {"100 T nm": 0.51, "1000 T nm": 15.0}, "PBEsol": {"100 T nm": 0.57, "1000 T nm": 15.0}, "LAK": {"100 T nm": 0.42, "1000 T nm": 14.0}, "HSE06": {"100 T nm": 0.48, "1000 T nm": 15.0}, "r²SCAN with spin–orbit coupling": {"100 T nm": 0.5, "1000 T nm": 15.0}}}, "Fermi_surface": {"r²SCAN": {"rho_lambda_1e-16_ohm_m2": 9.35, "mean_speed_1e5_m_s": 11.3, "ballistic_conductance_1e15_S_m2": {"(001)": 0.811, "(110)": 0.791, "(111)": 0.807}}, "PBEsol": {"rho_lambda_1e-16_ohm_m2": 9.32, "mean_speed_1e5_m_s": 11.0, "ballistic_conductance_1e15_S_m2": {"(001)": 0.817, "(110)": 0.793, "(111)": 0.807}}, "LAK": {"rho_lambda_1e-16_ohm_m2": 9.41, "mean_speed_1e5_m_s": 11.3, "ballistic_conductance_1e15_S_m2": {"(001)": 0.8, "(110)": 0.787, "(111)": 0.806}}, "HSE06": {"rho_lambda_1e-16_ohm_m2": 9.42, "mean_speed_1e5_m_s": 13.2, "ballistic_conductance_1e15_S_m2": {"(001)": 0.802, "(110)": 0.785, "(111)": 0.804}}, "r²SCAN with spin–orbit coupling": {"rho_lambda_1e-16_ohm_m2": 9.36, "mean_speed_1e5_m_s": 11.3, "ballistic_conductance_1e15_S_m2": {"(001)": 0.811, "(110)": 0.791, "(111)": 0.807}}}, "at_0_K": {"Hall_coefficient_1e-10_m3_C": {"r²SCAN": {"equal_mean_free_paths": 1.59, "equal_relaxation_times": 1.31}}, "largest_change_of_a_component_with_finer_meshes_and_sheets_in_r²SCAN": {"equal_mean_free_paths": {"1e-10_m3_C": 0.001, "percent_of_the_largest_component": 0.1}, "equal_relaxation_times": {"1e-10_m3_C": 0.001, "percent_of_the_largest_component": 0.1}}}, "copper_calculated_likewise": {"Hall_coefficient_at_295_K_1e-10_m3_C": {"with_the_phonons'_scattering": {"r²SCAN": -0.399, "PBEsol": -0.389, "RPBE": -0.477}, "equal_mean_free_paths": {"r²SCAN": -0.357, "PBEsol": -0.358, "LAK": -0.35, "HSE06": -0.375}, "equal_relaxation_times": {"r²SCAN": -0.452, "PBEsol": -0.453, "LAK": -0.444, "HSE06": -0.472}}, "transverse_magnetoresistance_at_100_T_nm_percent": {"r²SCAN": 0.027, "PBEsol": 0.027, "LAK": 0.027, "HSE06": 0.028}}, "structure_in_r²SCAN": {"conventional_cell": {"lengths_A": [5.8325, 5.8325, 5.8325], "angles_deg": [90.0, 90.0, 90.0]}, "primitive_vectors_A": [[0.0, 2.9163, 2.9163], [2.9163, 0.0, 2.9163], [2.9163, 2.9163, 0.0]], "fractional_sites": [["Li", 0.0, 0.0, 0.0], ["Cu", 0.25, 0.25, 0.25], ["Cu", 0.75, 0.75, 0.75], ["Ge", 0.5, 0.5, 0.5]]}, "run_times": ["r²SCAN relaxation of the crystal, with a search for lower electronic states, in our DFT code (4 atoms): 18 s on 32 vCPUs (AMD EPYC).", "r²SCAN Fermi sheets at 295 K, with their orbits in a magnetic field, in our DFT code (4 atoms): 121 s on 16 vCPUs (Intel Xeon).", "r²SCAN Fermi sheets at 0 K, with their orbits in a magnetic field, in our DFT code, 2 runs (4 atoms): 23 to 71 s each on 16 vCPUs (AMD EPYC 9755, Intel Xeon).", "PBEsol Fermi sheets at 295 K, with their orbits in a magnetic field, in our DFT code (4 atoms): 102 s on 16 vCPUs (Intel Xeon).", "LAK Fermi sheets at 295 K, with their orbits in a magnetic field, in our DFT code (4 atoms): 61 s on 16 vCPUs (AMD EPYC).", "HSE06 Fermi sheets at 295 K, with their orbits in a magnetic field, in our DFT code (4 atoms): 159 s on 16 vCPUs (AMD EPYC 9755).", "r²SCAN with spin–orbit coupling Fermi sheets at 295 K, with their orbits in a magnetic field, in our DFT code (4 atoms): 135 s on 16 vCPUs (Intel Xeon).", "r²SCAN phonons and their Hall coefficient, in our DFT code (4 atoms): 497 s on 32 vCPUs (AMD EPYC 9755).", "PBEsol relaxation of the crystal, with a search for lower electronic states, in our DFT code (4 atoms): 20 s on 32 vCPUs (Intel Xeon).", "PBEsol phonons and their Hall coefficient, in our DFT code (4 atoms): 137 s on 32 vCPUs (AMD EPYC).", "RPBE relaxation of the crystal, with a search for lower electronic states, in our DFT code (4 atoms): 15 s on 32 vCPUs (AMD EPYC).", "RPBE phonons and their Hall coefficient, in our DFT code (4 atoms): 285 s on 32 vCPUs (Intel Xeon)."]}